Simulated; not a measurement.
{"formula": "Sc4HfZr3N8", "space_group": "R-3m", "property": "electric field gradients and quadrupole couplings", "method": {"name": "r²SCAN", "program": "dft", "known_error": "In our tests on 74 crystals, 83 quadrupole couplings of various elements lay typically 10% from the measured ones, and within 25% four times in five, though small ones can be far off."}, "notes": ["The gradients are for atoms at rest. Vzz is the tensor's principal value of largest size. A coupling is the size of eQVzz/h, for the isotope's tabulated quadrupole moment Q (Stone, IAEA, INDC(NDS)-0833, 2021). A site's number counts its element's sites in the structure's order.", "Spin–orbit coupling is left out, which can move the gradients at and beside Hf. In our tests it moved some heavy elements' by next to nothing, and Bi's in Bi₂Se₃ by over half."], "caution": "Some of these results are doubtful; see the notes after them.", "values": {"sites": {"Sc1": {"Vzz_1e21_V_per_m2": 0.21, "asymmetry": 0.0, "Vzz_axis": "along c", "isotope": "45Sc", "quadrupole_coupling_size_MHz": 1.1, "highest_NQR_line_MHz": 0.235}, "Sc2": {"Vzz_1e21_V_per_m2": -0.22, "asymmetry": 0.43, "Vzz_axis": "at right angles to c", "isotope": "45Sc", "quadrupole_coupling_size_MHz": 1.18, "highest_NQR_line_MHz": 0.248}, "Hf": {"Vzz_1e21_V_per_m2": -1.35, "asymmetry": 0.0, "isotope": "177Hf", "quadrupole_coupling_size_MHz": 110, "highest_NQR_line_MHz": 23.6}, "Zr": {"Vzz_1e21_V_per_m2": 0.44, "asymmetry": 0.95, "isotope": "91Zr", "quadrupole_coupling_size_MHz": 1.87, "highest_NQR_line_MHz": 0.498}, "N1": {"Vzz_1e21_V_per_m2": -0.04}, "N2": {"Vzz_1e21_V_per_m2": 0.26, "asymmetry": 0.08, "isotope": "14N", "quadrupole_coupling_size_MHz": 0.129, "highest_NQR_line_MHz": 0.099}}}, "structure": {"cell": {"a": 6.41, "c": 15.71}, "sites": [["Sc", "3a", 0, 0, 0], ["Sc", "9e", 0.5, 0, 0], ["Hf", "3b", 0, 0, 0.5], ["Zr", "9d", 0.5, 0, 0.5], ["N", "6c", 0, 0, 0.2502], ["N", "18h", 0.1651, 0.8349, 0.5828]], "relaxed_in": "r²SCAN", "starting_structure": "a calculated one from the Alexandria database"}, "ground_state": {"method": "r²SCAN", "program": "dft", "energy_above_hull_meV_per_atom": 10, "magnetic_order": "none"}, "notes_on_the_results": {"notes": ["At Hf, Zr, N1 and N2, a coarser mesh of k-points may change the gradient by up to a quarter, or by 0.04 × 10²¹ V/m² where it is small.", "At N1 the asymmetry comes out as 0.00, and 14N's coupling and highest NQR line as 0.018 and 0.014 MHz. Only Vzz is given as a value, and it shows only that the gradient is near zero, since in a metal so small a one may be mostly the k-mesh's noise.", "Where the asymmetry is near 1, Vzz's sign and axis say little."]}, "run_times": {"this_property": ["r²SCAN single point with electric field gradients, 2 runs (16 atoms): 9 s (8×8×8 k-mesh) and 14 s (1,024 k-points) on 16 vCPUs (AMD EPYC)."]}}